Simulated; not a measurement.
{"formula": "MgBi2", "space_group": "Cmcm", "property": "relaxed structure and formation energy", "method": {"name": "r²SCAN+rVV10", "program": "our DFT code", "known_error": "On layered crystals in our tests, it missed measured formation enthalpies by 0.08 eV per atom and volumes by 1.9% on average. Its competing phases and elements may have used any of our builds. Put on one zero, their energies agreed within 0.13 meV per atom in nine of ten, but about one magnetic run in fifty ended in another state."}, "notes": ["A learned potential took the relaxation's first steps, and DFT finished it. No distortion of lower symmetry was looked for, except any that an order of spins or orbitals brings, so the crystal may be unstable against one.", "The values with spin–orbit coupling rest on a further run, with no atom moved. All the others leave it out. In our tests on six compounds, our DFT code and VASP differed by 0.01 eV per atom on average in the coupling's effect on the formation energy.", "The hull is built from a list of measured and predicted phases of these elements, in the same method. Most of those were relaxed by a learned potential and then loosely by DFT, which in a few left the potential's cell as it was.", "Without spin–orbit coupling, which lowers free atoms of Tl, Pb, Bi and Po, the cohesive energy is too high.", "The states at the Fermi level are averaged over about 0.1 eV.", "The formation energy is relative to hcp Mg and rhombohedral Bi."], "values": {"formation_energy_eV_per_atom": -0.039, "energy_above_hull_meV_per_atom": 133, "cohesive_energy_eV_per_atom": 2.34, "band_gap_eV": 0.0, "states_at_fermi_level_per_eV_per_atom": 0.41, "unenhanced_sommerfeld_coefficient_mJ_per_K2_per_mol_of_atoms": 0.96, "density_g_per_cm3": 8.38, "volume_Å3_per_atom": 29.21, "magnetic_order": "none", "formation_energy_with_spin_orbit_eV_per_atom": -0.025, "band_gap_with_spin_orbit_eV": 0.0, "states_at_fermi_level_with_spin_orbit_per_eV_per_atom": 0.46, "dimensions_of_bonding": 2, "is_polar": false, "nearest_neighbours_Å": {"Mg–Bi": 3.11}, "neighbours": {"Mg": "8 Bi (2 at 3.11, 2 at 3.15 and 4 at 3.17 Å) and 2 Mg at 3.45 Å", "Bi": "4 Mg (1 at 3.11, 1 at 3.15 and 2 at 3.17 Å) and 3 Bi (1 at 3.12 and 2 at 3.48 Å)"}, "lowest_mixture_of_other_formulas": [{"formula": "Mg3Bi2", "space_group": "P-3m1", "share_of_atoms": 0.556, "formation_energy_eV_per_atom": -0.31, "structure_is_from": "the Materials Project"}, {"formula": "Bi", "share_of_atoms": 0.444}], "energy_above_that_mixture_meV_per_atom": 133}, "structure": {"cell": {"a": 11.926, "b": 5.429, "c": 5.415}, "sites": [["Mg", "4c", 0, 0.1969, 0.25], ["Bi", "8g", 0.1306, 0.7016, 0.25]], "relaxed_in": "r²SCAN+rVV10", "before_relaxation": {"source": "a calculated one from the Alexandria database", "space_group": "Cmcm", "cell": {"a": 11.905, "b": 5.545, "c": 5.397}, "sites": [["Mg", "4c", 0, 0.1976, 0.25], ["Bi", "8g", 0.1346, 0.7044, 0.25]]}}, "notes_on_the_results": {"notes": ["The strongest bonds, judged by their lengths, form layers, and the shortest contact between those is Bi–Bi at 3.93 Å.", "Another structure of this formula, one from the Materials Project in space group C2/m, lies 23 meV per atom below the crystal. That structure has a formation energy of −0.062 eV per atom and 29.0 Å³ per atom, and is listed with 6 atoms in its primitive cell. On its own mesh of k-points, that structure's gap is zero in r²SCAN+rVV10.", "No moments survive from a start with parallel spins."]}, "run_times": {"relaxation_and_ground_state": ["The learned potential PET-MAD, first guess at the structure, which DFT may not use (6 atoms): 10 s on 4 vCPUs (AMD EPYC).", "Our DFT code, r²SCAN+rVV10 single point, 3 runs (6 atoms): from 7 s (200 k-points, light settings) to 13 s (200 k-points, spin-polarised, light settings) on 4 vCPUs (Intel Xeon), summing to 31 s.", "Our DFT code, r²SCAN+rVV10 relaxation, 2 runs (6 atoms, 7 steps): 10 s (200 k-points) and 11 s (504 k-points) on 16 vCPUs (AMD EPYC).", "Our DFT code, r²SCAN+rVV10 single point with band energies (6 atoms, 256 k-points, bands at 211 k-points): 9 s on 16 vCPUs (AMD EPYC).", "Our DFT code, r²SCAN+rVV10 single point with density of states (6 atoms, 162 k-points, 1,296-point k-mesh for the density of states): 9 s on 16 vCPUs (Intel Xeon).", "Our DFT code, r²SCAN+rVV10+SOC single point with density of states (6 atoms, 162 k-points, 1,296-point k-mesh for the density of states): 18 s on 16 vCPUs (AMD EPYC).", "Together these used 18 vCPU-minutes."]}}